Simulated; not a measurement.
{"formula": "CoTe2", "space_group": "Pa-3", "property": "plasma frequency and Fermi velocity", "method": {"name": "r²SCAN", "program": "The DFT code and BoltzTraP2 26.3.1", "known_error": "In our tests on 28 metals, its plasma frequencies missed the measured ones by 13% in the median and were mostly too high, most of all in the magnets Fe and FeSn, at 1.7 and 2.6 times the measured."}, "notes": ["BoltzTraP2 interpolated the bands from 6665 irreducible k-points. The sums over the Fermi surface are at 300 K, without spin–orbit coupling. The plasma frequency is Drude's, unscreened. All electrons are taken to have one mean free path λ, which isn't calculated. Correlations that make electrons heavier are left out.", "These are the figures of the magnetic order that is given, and can change much with that order.", "The remaining notes are on the crystal's structure and ground state.", "A real form can lie above another if it is made at high pressure or temperature. DFT can also misrank two forms, as r²SCAN puts rutile above anatase, and hcp Co above bcc.", "r²SCAN can give a metal moments that are too large, or that the real one lacks, and can choose the wrong order."], "values": {"plasma_frequency_eV": 2.34, "rms_fermi_velocity_1e5_m_per_s": 4.08, "resistivity_times_mean_free_path_1e-16_ohm_m2": 40.3, "spin_polarisation_of_current_percent": 81}, "structure": {"cell": {"a": 6.376}, "sites": [["Co", "4a", 0, 0, 0], ["Te", "8c", 0.3704, 0.3704, 0.3704]], "relaxed_in": "r²SCAN", "starting_structure": "a calculated one from the Materials Project"}, "ground_state": {"method": "r²SCAN", "program": "dft", "energy_above_hull_meV_per_atom": 22, "magnetic_order": "ferromagnetic"}, "notes_on_the_results": {"notes": ["The mean plasma frequency is 2.23 eV for the majority spin and 0.73 eV for the minority spin, which add in squares. In these sums the two spins have 0.25 and 0.02 states per eV and atom, with root-mean-square velocities of 4.02 and 4.87 × 10⁵ m/s. With one relaxation time, the current's spin polarisation is 81%, in favour of the majority spin.", "The remaining notes are on the crystal's structure and ground state.", "The crystal lies 22 meV per atom above another structure of this formula, a measured one (COD 1011357) in space group Pnnm."]}, "run_times": {"this_property": ["r²SCAN single point with band energies, 28 runs (12 atoms, 432 k-points, spin-polarised): from 29 s (bands at 121 k-points) to 93 s (bands at 555 k-points) on 16 vCPUs (AMD EPYC), summing to 26 min.", "BoltzTraP2, band interpolation and Boltzmann transport, 6 runs (12 atoms, 9 bands): from 4 s (22 irreducible k-points) to 47 s (2,270 irreducible k-points) on 4 vCPUs (AMD EPYC), summing to 78 s.", "BoltzTraP2, band interpolation and Boltzmann transport (12 atoms, 9 bands, 6,665 irreducible k-points): 4.8 min on 32 vCPUs (Intel Xeon).", "Together these used 9.5 vCPU-hours."]}}